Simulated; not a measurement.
{"formula": "MgZrRhAl", "space_group": "F-43m", "property": "phonon spectrum", "method": {"name": "harmonic phonons by finite displacements in r²SCAN", "program": "The DFT code for the forces and phonopy 4.13 for the interpolation, with our own scripts for the force constants and sums", "known_error": "In our tests of r²SCAN on insulators without moments, the highest optical frequency at Γ, without any longitudinal shift, was typically 1.3% from the measured one (91 crystals) and the entropy at 298 K 1.2% (62), with nine in ten within about 6 and 4%, but one soft polar mode was 30% too low."}, "notes": ["The force constants are from frozen waves at 6 distinct wavevectors, on a superlattice that is at least 12 Å across.", "The LO–TO splitting is from Born charges and ε∞ found by perturbation theory with r²SCAN.", "The optical frequencies at Γ are without the shift of the longitudinal modes.", "The sums over the modes are given whether or not the crystal survives to each temperature, and leave out anharmonicity and thermal expansion.", "An instability between the calculated wavevectors could be missed, as could a weak one to a uniform strain.", "The Debye temperature is that of a Debye spectrum with the same mean frequency, and can lie far from the usual one, which rests on the sound waves.", "The dispersion's lines are in the reciprocal axes of the conventional cell, and run from Γ up to the wave that doubles the primitive cell. A point with * is interpolated, which is least sure for the lowest branches, and can make a real mode imaginary. At ζ = 0 the longitudinal modes have their shift for that direction.", "The remaining notes are on the crystal's structure and ground state.", "In an intermetallic compound, boride, carbide or silicide of a transition metal, the gap in r²SCAN can be too wide as well as too narrow."], "values": {"has_imaginary_modes": false, "highest_frequency_cm-1": 370, "optical_frequencies_at_gamma_cm-1": [160, 160, 160, 247, 247, 247, 337, 337, 337], "highest_longitudinal_frequency_at_gamma_cm-1": 339, "frequencies_at_zone_boundary_cm-1": {"L": [102, 102, 140, 140, 150, 172, 239, 239, 248, 346, 347, 347], "X": [107, 107, 144, 144, 159, 187, 221, 221, 296, 300, 359, 359]}, "dispersion_cm-1": {"(ζ, 0, 0)": {"ζ = 0": [0, 0, 0, 160, 160, 216, 247, 247, 251, 337, 337, 339], "ζ = 1/4*": [48, 48, 67, 155, 155, 217, 244, 244, 250, 336, 341, 341], "ζ = 1/2": [86, 86, 117, 145, 145, 213, 236, 236, 258, 327, 349, 349], "ζ = 3/4*": [105, 105, 141, 141, 147, 197, 225, 225, 278, 314, 356, 356], "ζ = 1": [107, 107, 144, 144, 159, 187, 221, 221, 296, 300, 359, 359]}, "(ζ, ζ, 0)": {"ζ = 0": [0, 0, 0, 160, 160, 216, 247, 247, 251, 337, 337, 339], "ζ = 1/4*": [42, 69, 99, 150, 160, 204, 238, 244, 256, 338, 341, 342], "ζ = 1/2": [78, 120, 123, 148, 154, 187, 218, 236, 265, 339, 348, 350], "ζ = 3/4*": [100, 124, 140, 146, 150, 187, 204, 225, 280, 320, 356, 362], "ζ = 1": [107, 107, 144, 144, 159, 187, 221, 221, 296, 300, 359, 359]}, "(ζ, ζ, ζ)": {"ζ = 0": [0, 0, 0, 160, 160, 216, 247, 247, 251, 337, 337, 339], "ζ = 1/8*": [33, 33, 70, 159, 159, 208, 246, 246, 252, 339, 339, 339], "ζ = 1/4*": [64, 64, 120, 155, 155, 191, 243, 243, 253, 339, 343, 343], "ζ = 3/8*": [90, 90, 143, 146, 146, 178, 240, 240, 251, 342, 346, 346], "ζ = 1/2": [102, 102, 140, 140, 150, 172, 239, 239, 248, 346, 347, 347]}}, "density_of_states": {"bin_width_cm-1": 20, "percent_of_modes": [0, 0, 1, 2, 5, 8, 8, 17, 1, 6, 6, 11, 4, 5, 1, 1, 7, 15, 2]}, "mean_frequency_cm-1": 214, "mean_frequency_by_element_cm-1": {"Mg": 279, "Zr": 183, "Rh": 134, "Al": 261}, "debye_temperature_of_the_mean_frequency_K": 410, "widest_gap_cm-1": 11, "branch_groups": [{"branches": 5, "range_cm-1": [0, 161], "kinetic_energy_percent": {"Rh": 54, "Zr": 29, "Mg": 12}}, {"branches": 7, "range_cm-1": [172, 370], "kinetic_energy_percent": {"Al": 40, "Mg": 34, "Zr": 22}}], "zero_point_energy_meV_per_atom": 39.8, "vibrational_free_energy_meV_per_atom": {"50 K": 40, "100 K": 37, "200 K": 23, "298 K": -1, "600 K": -117, "1000 K": -330}, "vibrational_entropy_J_per_K_mol_atoms": {"50 K": 1.8, "100 K": 7.7, "200 K": 19.4, "298 K": 27.9, "600 K": 44.5, "1000 K": 57.0}, "isochoric_heat_capacity_J_per_K_mol_atoms": {"50 K": 4.7, "100 K": 12.7, "200 K": 20.2, "298 K": 22.6, "600 K": 24.3, "1000 K": 24.7}, "isochoric_specific_heat_at_298_K_J_per_g_K": 0.368, "mean_on_site_force_constant_N_per_m": {"Mg": 123, "Zr": 210, "Rh": 117, "Al": 115}, "rms_displacement_along_one_axis_at_298_K_Å": {"Mg": 0.089, "Zr": 0.068, "Rh": 0.074, "Al": 0.079}, "rms_displacement_along_one_axis_at_0_K_Å": {"Mg": 0.055, "Zr": 0.035, "Rh": 0.037, "Al": 0.051}}, "structure": {"cell": {"a": 6.43}, "sites": [["Mg", "4a", 0, 0, 0], ["Zr", "4c", 0.25, 0.25, 0.25], ["Rh", "4b", 0.5, 0.5, 0.5], ["Al", "4d", 0.75, 0.75, 0.75]], "relaxed_in": "r²SCAN", "starting_structure": "a calculated one from the Open Quantum Materials Database"}, "ground_state": {"method": "r²SCAN", "program": "dft", "energy_above_hull_meV_per_atom": 53, "magnetic_order": "none"}, "notes_on_the_results": {"notes": ["The zone's boundary is listed only where a wave doubles the cell. The softest mode there has 57% of its kinetic energy on Rh and 33% on Zr, and moves the atoms mostly across the wavevector. Rh moves furthest."]}, "run_times": {"this_property": ["r²SCAN single point, 5 runs (4 atoms, 1,024 k-points): 9 to 31 s each on 4 vCPUs (AMD EPYC), summing to 2.1 min.", "r²SCAN single point, 14 runs: from 9 s (8 atoms, 512 k-points) to 37 s (16 atoms, 256 k-points) on 16 vCPUs (AMD EPYC), summing to 5.7 min.", "r²SCAN DFPT permittivity and Born charges with their ground state (4 atoms, 7×7×7 k-mesh, further k-points of its own for the field's response): 13 s on 4 vCPUs (AMD EPYC).", "phonopy, phonon spectrum and thermal properties from given force constants (4 atoms): 2 s on 4 vCPUs (Intel Xeon).", "phonopy, phonon density of states from given force constants (4 atoms): 1 s on 4 vCPUs (Intel Xeon).", "phonopy, phonon dispersion from given force constants (4 atoms): 1 s on 4 vCPUs (Intel Xeon).", "Together these used 1.7 vCPU-hours."]}}